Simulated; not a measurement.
{"series": "Wet etching of Si(GeH₃)(OH)₂–GeH₃, with 3 further water molecules", "what_changes": "the etchant", "about": "These values are gathered from the members' own records, and the series may have further members that aren't given here. A pair of members is compared in the methods that have both. The methods disagree on it if two put it in opposite orders, each by more than any stated margin, and it's otherwise too close to tell if one is within that margin. Signs are counted likewise. A percentage is null where the mean size is within the margin. Agreement between methods doesn't show that they're right.", "quantities": [{"quantity": "the free-energy barrier at 25 °C, in kJ/mol, as the largest rise from the separate reactants, their complex or an intermediate", "methods_and_checks": ["Each cluster is a free molecule, whose name gives the bond that breaks after a dash, or as atoms 1 and 2 of its SMILES, and one step's rate isn't a film's etch rate. The functionals' values are def2-TZVPD single points by PySCF 2.15.1, in SMD water unless another continuum is named, on B3LYP-D4's structures, which a learned potential proposed, and with B3LYP-D4's vibrations. Any CCSD(T) is Psi4 1.11's DLPNO, with MP2's correction to the basis limit and ωB97M-V's solvation. The separate reactants are the cluster alone, and the etchant with its waters, each at 1 mol/L but for water, which is pure. Every method's barrier is along the path whose top is the lowest found by ωB97M-V, though it may start from a minimum beside that path, and every method's highest free energy is on that same path, which needn't be the lowest by the other methods. These calculations missed their check against measurements. ωB97M-V's barriers are 13 kJ/mol (17%) off on average for molecules in water, and order 49 of 53 clearly different pairs rightly, but its differences are about as far off as the measured ones are large. Against films' etch rates it's 27 kJ/mol (30%) off for Si, Ge and their compounds, and 44 (54%) too low for metals' oxides. It orders only 24 of 35 clear pairs of films rightly, and wrongly makes nitride faster than silica in dilute HF, and Ge slower than Si in H₂O₂.", {"for": ["OH⁻", "H₃O⁺ (hydrolysis)", "water, helped by HF", "water, helped by F⁻", "water, helped by H₃PO₄", "water, helped by NH₃", "water, helped by ethylenediamine", "OH⁻ with N(CH₃)₄⁺"], "about": "Water's own path also runs in such a bath, so a barrier above water's doesn't mean that this etchant slows the step."}, {"for": ["H₃O⁺ (hydrolysis)"], "about": "H₃O⁺ has to stay beside the bond, and one of its own few waters attacks, so its barrier is probably higher than in a bath. "}, {"for": ["two HF", "HF with H₃O⁺", "F⁻ with NH₄⁺", "HF₂⁻ with NH₄⁺", "HF with HCl", "HF with acetic acid", "HCl", "OH⁻ with N(CH₃)₄⁺", "H₂O₂ with H₃O⁺, as an oxidant", "H₂O₂ with HF, as an oxidant", "H₂O₂ with F⁻, as an oxidant", "H₂O₂ with NH₃, as an oxidant", "H₂O₂ with HCl, as an oxidant", "peracetic acid with HF, as an oxidant", "H₂SO₅, as an oxidant"], "about": "The etchant's parts start together, and the cost of bringing them together from a dilute bath is left out."}, {"for": ["H₂O₂, as an oxidant", "HO₂⁻, as an oxidant", "peracetic acid, as an oxidant", "H₂O₂ with H₃O⁺, as an oxidant", "H₂O₂ with HF, as an oxidant", "H₂O₂ with F⁻, as an oxidant", "H₂O₂ with NH₃, as an oxidant", "H₂O₂ with HCl, as an oxidant", "peracetic acid with HF, as an oxidant", "H₂SO₅, as an oxidant"], "about": "In our oxidations by peroxides, ωB97M-V is on average 14 kJ/mol (about 12% of the barrier) above CCSD(T) at 100 highest saddles whose O–O is over 1.7 Å, by up to 49, but on average level with it at 292 shorter ones. So a barrier with a long O–O is probably too high, and its choice between two mechanisms with unlike O–O lengths is unreliable."}, {"for": ["H₂O₂, as an oxidant", "HO₂⁻, as an oxidant", "peracetic acid, as an oxidant", "H₂O₂ with H₃O⁺, as an oxidant", "H₂O₂ with HF, as an oxidant", "H₂O₂ with F⁻, as an oxidant", "H₂O₂ with NH₃, as an oxidant", "H₂O₂ with HCl, as an oxidant", "peracetic acid with HF, as an oxidant", "H₂SO₅, as an oxidant", "HOCl, as an oxidant", "ClO⁻, as an oxidant", "Cl₂, as an oxidant"], "about": "The products' complex is the lowest oxidised form that was found, which may lie further steps beyond the last saddle."}, {"for": ["HOCl, as an oxidant", "ClO⁻, as an oxidant"], "about": "The search sought only the transfer of the oxidant's O, and not of its Cl, which may be much faster."}], "members": [{"member": "water", "note": "Associative.", "ωB97M-V": 69.8, "PBE0-D3(BJ)": 68.8, "r²SCAN-D4": 61.1, "LC-ωPBE-D3(BJ)": 85.4, "CCSD(T)": 83.1, "ωB97M-V in C-PCM": 77.4}, {"member": "OH⁻", "note": "Associative.", "ωB97M-V": 49.2, "PBE0-D3(BJ)": 56.4, "r²SCAN-D4": 52.0, "LC-ωPBE-D3(BJ)": 52.6, "CCSD(T)": 55.8, "ωB97M-V in C-PCM": 44.4}, {"member": "H₃O⁺ (hydrolysis)", "note": "Direct. Its record lists a doubt.", "PBE0-D3(BJ)": 122.0, "r²SCAN-D4": 117.2, "LC-ωPBE-D3(BJ)": 139.6, "ωB97M-V in C-PCM": 150.5}, {"member": "HF", "note": "Associative. Its record lists a doubt.", "ωB97M-V": 53.7, "PBE0-D3(BJ)": 55.0, "r²SCAN-D4": 46.5, "LC-ωPBE-D3(BJ)": 71.9, "CCSD(T)": 69.4, "ωB97M-V in C-PCM": 61.8}, {"member": "F⁻", "note": "Associative.", "ωB97M-V": 41.2, "PBE0-D3(BJ)": 47.5, "r²SCAN-D4": 40.8, "LC-ωPBE-D3(BJ)": 49.9, "CCSD(T)": 49.8, "ωB97M-V in C-PCM": 36.4}, {"member": "HF₂⁻", "note": "Associative.", "ωB97M-V": 60.7, "PBE0-D3(BJ)": 62.8, "r²SCAN-D4": 54.0, "LC-ωPBE-D3(BJ)": 71.0, "CCSD(T)": 72.2, "ωB97M-V in C-PCM": 54.7}, {"member": "two HF", "note": "Associative. Its zero leaves out the coming together of HF and HF from a dilute bath, whose free energy is +4 kJ/mol by ωB97M-V at 1 mol/L, from three waters round each.", "ωB97M-V": 63.1, "PBE0-D3(BJ)": 67.6, "r²SCAN-D4": 58.6, "LC-ωPBE-D3(BJ)": 86.0, "ωB97M-V in C-PCM": 72.0}, {"member": "H₂F₃⁻", "note": "Associative.", "ωB97M-V": 43.7, "PBE0-D3(BJ)": 52.9, "r²SCAN-D4": 44.3, "LC-ωPBE-D3(BJ)": 58.7, "ωB97M-V in C-PCM": 47.8}, {"member": "HF with H₃O⁺", "note": "Associative. Its zero leaves out the coming together of HF and H₃O⁺ from a dilute bath, whose free energy is +21 kJ/mol by ωB97M-V at 1 mol/L, from three waters round each.", "ωB97M-V": 69.8, "PBE0-D3(BJ)": 78.6, "r²SCAN-D4": 73.5, "LC-ωPBE-D3(BJ)": 97.2, "ωB97M-V in C-PCM": 94.5}, {"member": "F⁻ with NH₄⁺", "note": "Associative. Its zero leaves out the coming together of F⁻ and NH₄⁺ from a dilute bath, whose free energy is −6 kJ/mol by ωB97M-V at 1 mol/L, from three waters round each.", "ωB97M-V": 47.0, "PBE0-D3(BJ)": 51.6, "r²SCAN-D4": 43.2, "LC-ωPBE-D3(BJ)": 67.1, "ωB97M-V in C-PCM": 36.3}, {"member": "HF₂⁻ with NH₄⁺", "note": "Associative. Its zero leaves out the coming together of HF₂⁻ and NH₄⁺ from a dilute bath, whose free energy is +11 kJ/mol by ωB97M-V at 1 mol/L, from three waters round each.", "ωB97M-V": 42.3, "PBE0-D3(BJ)": 45.5, "r²SCAN-D4": 40.1, "LC-ωPBE-D3(BJ)": 60.9, "ωB97M-V in C-PCM": 48.7}, {"member": "HF with HCl", "note": "Associative. Its zero leaves out the coming together of Cl⁻, H₃O⁺ and HF from a dilute bath, whose free energy is +45 kJ/mol by ωB97M-V at 1 mol/L, from three waters round each.", "ωB97M-V": 69.7, "PBE0-D3(BJ)": 78.0, "r²SCAN-D4": 72.0, "LC-ωPBE-D3(BJ)": 97.1, "ωB97M-V in C-PCM": 85.7}, {"member": "HF with acetic acid", "note": "Associative. Its zero leaves out the coming together of C₂H₄O₂ and HF from a dilute bath, whose free energy is +5 kJ/mol by ωB97M-V at 1 mol/L, from three waters round each.", "ωB97M-V": 52.1, "PBE0-D3(BJ)": 54.9, "r²SCAN-D4": 48.2, "LC-ωPBE-D3(BJ)": 71.2, "ωB97M-V in C-PCM": 60.7}, {"member": "water, helped by HF", "note": "Direct.", "ωB97M-V": 85.8, "PBE0-D3(BJ)": 81.5, "r²SCAN-D4": 73.0, "LC-ωPBE-D3(BJ)": 100.0, "ωB97M-V in C-PCM": 90.3}, {"member": "water, helped by F⁻", "note": "Direct.", "ωB97M-V": 75.8, "PBE0-D3(BJ)": 78.4, "r²SCAN-D4": 68.5, "LC-ωPBE-D3(BJ)": 97.5, "ωB97M-V in C-PCM": 63.3}, {"member": "H₃PO₄", "note": "Associative.", "ωB97M-V": 79.7, "PBE0-D3(BJ)": 74.7, "r²SCAN-D4": 71.7, "LC-ωPBE-D3(BJ)": 94.4, "ωB97M-V in C-PCM": 76.4}, {"member": "water, helped by H₃PO₄", "note": "Associative.", "ωB97M-V": 86.0, "PBE0-D3(BJ)": 79.9, "r²SCAN-D4": 74.9, "LC-ωPBE-D3(BJ)": 97.6, "ωB97M-V in C-PCM": 81.9}, {"member": "HCl", "note": "Direct. Its zero leaves out the coming together of Cl⁻ and H₃O⁺ from a dilute bath, whose free energy is +22 kJ/mol by ωB97M-V at 1 mol/L, from three waters round each.", "ωB97M-V": 94.9, "PBE0-D3(BJ)": 95.3, "r²SCAN-D4": 96.8, "LC-ωPBE-D3(BJ)": 110.2, "ωB97M-V in C-PCM": 103.2}, {"member": "NH₃", "note": "Associative. Its record lists a doubt.", "ωB97M-V": 74.4, "PBE0-D3(BJ)": 71.2, "r²SCAN-D4": 68.3, "LC-ωPBE-D3(BJ)": 86.8, "ωB97M-V in C-PCM": 71.0}, {"member": "water, helped by NH₃", "note": "Associative.", "ωB97M-V": 57.1, "PBE0-D3(BJ)": 57.2, "r²SCAN-D4": 53.1, "LC-ωPBE-D3(BJ)": 58.4, "ωB97M-V in C-PCM": 59.2}, {"member": "water, helped by ethylenediamine", "note": "Associative.", "ωB97M-V": 39.6, "PBE0-D3(BJ)": 43.7, "r²SCAN-D4": 39.0, "LC-ωPBE-D3(BJ)": 46.5, "ωB97M-V in C-PCM": 32.4}, {"member": "OH⁻ with N(CH₃)₄⁺", "note": "Associative. Its zero leaves out the coming together of C₄H₁₂N⁺ and OH⁻ from a dilute bath, whose free energy is +6 kJ/mol by ωB97M-V at 1 mol/L, from three waters round each.", "ωB97M-V": 50.4, "PBE0-D3(BJ)": 57.3, "r²SCAN-D4": 52.5, "LC-ωPBE-D3(BJ)": 54.4, "ωB97M-V in C-PCM": 53.4}, {"member": "NH₂O⁻", "note": "Associative.", "ωB97M-V": 38.1, "PBE0-D3(BJ)": 44.7, "r²SCAN-D4": 41.0, "LC-ωPBE-D3(BJ)": 39.3, "ωB97M-V in C-PCM": 45.6}, {"member": "HO₂⁻, keeping its O–O bond", "note": "Associative.", "ωB97M-V": 35.7, "PBE0-D3(BJ)": 45.7, "r²SCAN-D4": 39.2, "ωB97M-V in C-PCM": 32.0}, {"member": "H₂O₂, as an oxidant", "note": "Oxidation in several steps.", "ωB97M-V": 99.2, "PBE0-D3(BJ)": 82.2, "r²SCAN-D4": 53.8, "LC-ωPBE-D3(BJ)": 121.7, "CCSD(T)": 97.4, "ωB97M-V in C-PCM": 99.9}, {"member": "HO₂⁻, as an oxidant", "note": "Oxidation in several steps.", "ωB97M-V": 34.1, "PBE0-D3(BJ)": 44.4, "r²SCAN-D4": 40.2, "LC-ωPBE-D3(BJ)": 53.9, "CCSD(T)": 40.8, "ωB97M-V in C-PCM": 37.6}, {"member": "peracetic acid, as an oxidant", "note": "Oxidation in several steps.", "ωB97M-V": 73.5, "PBE0-D3(BJ)": 67.8, "r²SCAN-D4": 55.9, "LC-ωPBE-D3(BJ)": 85.7, "ωB97M-V in C-PCM": 85.2}, {"member": "H₂O₂ with H₃O⁺, as an oxidant", "note": "Oxidation in several steps. Its zero leaves out the coming together of H₂O₂ and H₃O⁺ from a dilute bath, whose free energy is +17 kJ/mol by ωB97M-V at 1 mol/L, from three waters round each.", "ωB97M-V": 86.8, "PBE0-D3(BJ)": 70.2, "r²SCAN-D4": 52.9, "LC-ωPBE-D3(BJ)": 103.1, "ωB97M-V in C-PCM": 77.3}, {"member": "H₂O₂ with HF, as an oxidant", "note": "Oxidation in several steps. Its zero leaves out the coming together of HF and H₂O₂ from a dilute bath, whose free energy is +10 kJ/mol by ωB97M-V at 1 mol/L, from three waters round each.", "ωB97M-V": 92.1, "PBE0-D3(BJ)": 77.9, "r²SCAN-D4": 68.0, "LC-ωPBE-D3(BJ)": 111.0, "ωB97M-V in C-PCM": 85.7}, {"member": "H₂O₂ with F⁻, as an oxidant", "note": "Oxidation in several steps. Its zero leaves out the coming together of F⁻ and H₂O₂ from a dilute bath, whose free energy is −6 kJ/mol by ωB97M-V at 1 mol/L, from three waters round each. Its record lists a doubt.", "ωB97M-V": 66.1, "PBE0-D3(BJ)": 61.9, "r²SCAN-D4": 42.0, "LC-ωPBE-D3(BJ)": 110.8, "ωB97M-V in C-PCM": 52.5}, {"member": "H₂O₂ with NH₃, as an oxidant", "note": "Oxidation in several steps. Its zero leaves out the coming together of NH₃ and H₂O₂ from a dilute bath, whose free energy is +3 kJ/mol by ωB97M-V at 1 mol/L, from three waters round each.", "ωB97M-V": 42.7, "PBE0-D3(BJ)": 40.6, "r²SCAN-D4": 32.9, "LC-ωPBE-D3(BJ)": 62.5, "ωB97M-V in C-PCM": 42.8}, {"member": "H₂O₂ with HCl, as an oxidant", "note": "Oxidation in several steps. Its zero leaves out the coming together of Cl⁻, H₃O⁺ and H₂O₂ from a dilute bath, whose free energy is +42 kJ/mol by ωB97M-V at 1 mol/L, from three waters round each.", "ωB97M-V": 95.3, "PBE0-D3(BJ)": 78.8, "r²SCAN-D4": 50.8, "LC-ωPBE-D3(BJ)": 109.9, "ωB97M-V in C-PCM": 95.1}, {"member": "peracetic acid with HF, as an oxidant", "note": "Oxidation in several steps. Its zero leaves out the coming together of C₂H₄O₃ and HF from a dilute bath, whose free energy is +7 kJ/mol by ωB97M-V at 1 mol/L, from three waters round each.", "ωB97M-V": 81.5, "PBE0-D3(BJ)": 69.9, "r²SCAN-D4": 58.3, "LC-ωPBE-D3(BJ)": 97.2, "ωB97M-V in C-PCM": 83.4}, {"member": "H₂SO₅, as an oxidant", "note": "Oxidation in several steps. Its zero leaves out the coming together of HSO₅⁻ and H₃O⁺ from a dilute bath, whose free energy is +20 kJ/mol by ωB97M-V at 1 mol/L, from three waters round each.", "ωB97M-V": 78.9, "PBE0-D3(BJ)": 68.2, "r²SCAN-D4": 54.1, "LC-ωPBE-D3(BJ)": 89.6, "ωB97M-V in C-PCM": 79.8}, {"member": "HOCl, as an oxidant", "note": "Oxidation in several steps.", "ωB97M-V": 86.2, "PBE0-D3(BJ)": 72.9, "r²SCAN-D4": 53.6, "LC-ωPBE-D3(BJ)": 101.4, "ωB97M-V in C-PCM": 95.4}, {"member": "ClO⁻, as an oxidant", "note": "Oxidation in several steps. Its record lists a doubt.", "ωB97M-V": 40.0, "PBE0-D3(BJ)": 45.0, "r²SCAN-D4": 37.3, "LC-ωPBE-D3(BJ)": 59.4, "ωB97M-V in C-PCM": 38.5}, {"member": "Cl₂, as an oxidant", "note": "Oxidation in one step.", "ωB97M-V": 78.0, "PBE0-D3(BJ)": 54.2, "r²SCAN-D4": 41.1, "LC-ωPBE-D3(BJ)": 90.6, "ωB97M-V in C-PCM": 85.6}]}, {"quantity": "the path's highest free energy above the separate reactants at 25 °C, in kJ/mol", "methods_and_checks": ["Each cluster is a free molecule, whose name gives the bond that breaks after a dash, or as atoms 1 and 2 of its SMILES, and one step's rate isn't a film's etch rate. The functionals' values are def2-TZVPD single points by PySCF 2.15.1, in SMD water unless another continuum is named, on B3LYP-D4's structures, which a learned potential proposed, and with B3LYP-D4's vibrations. Any CCSD(T) is Psi4 1.11's DLPNO, with MP2's correction to the basis limit and ωB97M-V's solvation. The separate reactants are the cluster alone, and the etchant with its waters, each at 1 mol/L but for water, which is pure. Every method's barrier is along the path whose top is the lowest found by ωB97M-V, though it may start from a minimum beside that path, and every method's highest free energy is on that same path, which needn't be the lowest by the other methods. These calculations missed their check against measurements. ωB97M-V's barriers are 13 kJ/mol (17%) off on average for molecules in water, and order 49 of 53 clearly different pairs rightly, but its differences are about as far off as the measured ones are large. Against films' etch rates it's 27 kJ/mol (30%) off for Si, Ge and their compounds, and 44 (54%) too low for metals' oxides. It orders only 24 of 35 clear pairs of films rightly, and wrongly makes nitride faster than silica in dilute HF, and Ge slower than Si in H₂O₂.", {"for": ["OH⁻", "H₃O⁺ (hydrolysis)", "water, helped by HF", "water, helped by F⁻", "water, helped by H₃PO₄", "water, helped by NH₃", "water, helped by ethylenediamine", "OH⁻ with N(CH₃)₄⁺"], "about": "Water's own path also runs in such a bath, so a barrier above water's doesn't mean that this etchant slows the step."}, {"for": ["H₃O⁺ (hydrolysis)"], "about": "H₃O⁺ has to stay beside the bond, and one of its own few waters attacks, so its barrier is probably higher than in a bath. "}, {"for": ["two HF", "HF with H₃O⁺", "F⁻ with NH₄⁺", "HF₂⁻ with NH₄⁺", "HF with HCl", "HF with acetic acid", "HCl", "OH⁻ with N(CH₃)₄⁺", "H₂O₂ with H₃O⁺, as an oxidant", "H₂O₂ with HF, as an oxidant", "H₂O₂ with F⁻, as an oxidant", "H₂O₂ with NH₃, as an oxidant", "H₂O₂ with HCl, as an oxidant", "peracetic acid with HF, as an oxidant", "H₂SO₅, as an oxidant"], "about": "The etchant's parts start together, and the cost of bringing them together from a dilute bath is left out."}, {"for": ["H₂O₂, as an oxidant", "HO₂⁻, as an oxidant", "peracetic acid, as an oxidant", "H₂O₂ with H₃O⁺, as an oxidant", "H₂O₂ with HF, as an oxidant", "H₂O₂ with F⁻, as an oxidant", "H₂O₂ with NH₃, as an oxidant", "H₂O₂ with HCl, as an oxidant", "peracetic acid with HF, as an oxidant", "H₂SO₅, as an oxidant"], "about": "In our oxidations by peroxides, ωB97M-V is on average 14 kJ/mol (about 12% of the barrier) above CCSD(T) at 100 highest saddles whose O–O is over 1.7 Å, by up to 49, but on average level with it at 292 shorter ones. So a barrier with a long O–O is probably too high, and its choice between two mechanisms with unlike O–O lengths is unreliable."}, {"for": ["H₂O₂, as an oxidant", "HO₂⁻, as an oxidant", "peracetic acid, as an oxidant", "H₂O₂ with H₃O⁺, as an oxidant", "H₂O₂ with HF, as an oxidant", "H₂O₂ with F⁻, as an oxidant", "H₂O₂ with NH₃, as an oxidant", "H₂O₂ with HCl, as an oxidant", "peracetic acid with HF, as an oxidant", "H₂SO₅, as an oxidant", "HOCl, as an oxidant", "ClO⁻, as an oxidant", "Cl₂, as an oxidant"], "about": "The products' complex is the lowest oxidised form that was found, which may lie further steps beyond the last saddle."}, {"for": ["HOCl, as an oxidant", "ClO⁻, as an oxidant"], "about": "The search sought only the transfer of the oxidant's O, and not of its Cl, which may be much faster."}], "members": [{"member": "water", "ωB97M-V": 69.8, "PBE0-D3(BJ)": 68.8, "r²SCAN-D4": 61.1, "LC-ωPBE-D3(BJ)": 85.4, "CCSD(T)": 83.1, "ωB97M-V in C-PCM": 77.4}, {"member": "OH⁻", "ωB97M-V": 37.7, "PBE0-D3(BJ)": 41.6, "r²SCAN-D4": 31.5, "LC-ωPBE-D3(BJ)": 48.3, "CCSD(T)": 42.8, "ωB97M-V in C-PCM": 26.1}, {"member": "H₃O⁺ (hydrolysis)", "PBE0-D3(BJ)": 122.0, "r²SCAN-D4": 117.2, "LC-ωPBE-D3(BJ)": 139.6, "ωB97M-V in C-PCM": 150.5}, {"member": "HF", "ωB97M-V": 53.7, "PBE0-D3(BJ)": 55.0, "r²SCAN-D4": 46.5, "LC-ωPBE-D3(BJ)": 71.9, "CCSD(T)": 69.4, "ωB97M-V in C-PCM": 61.8}, {"member": "F⁻", "ωB97M-V": 41.2, "PBE0-D3(BJ)": 47.5, "r²SCAN-D4": 40.8, "LC-ωPBE-D3(BJ)": 49.9, "CCSD(T)": 49.8, "ωB97M-V in C-PCM": 36.4}, {"member": "HF₂⁻", "ωB97M-V": 60.7, "PBE0-D3(BJ)": 62.8, "r²SCAN-D4": 54.0, "LC-ωPBE-D3(BJ)": 71.0, "CCSD(T)": 72.2, "ωB97M-V in C-PCM": 54.7}, {"member": "two HF", "ωB97M-V": 63.1, "PBE0-D3(BJ)": 67.6, "r²SCAN-D4": 58.6, "LC-ωPBE-D3(BJ)": 86.0, "ωB97M-V in C-PCM": 72.0}, {"member": "H₂F₃⁻", "ωB97M-V": 43.7, "PBE0-D3(BJ)": 52.9, "r²SCAN-D4": 44.3, "LC-ωPBE-D3(BJ)": 58.7, "ωB97M-V in C-PCM": 47.8}, {"member": "HF with H₃O⁺", "ωB97M-V": 69.8, "PBE0-D3(BJ)": 78.6, "r²SCAN-D4": 73.5, "LC-ωPBE-D3(BJ)": 97.2, "ωB97M-V in C-PCM": 94.5}, {"member": "F⁻ with NH₄⁺", "ωB97M-V": 47.0, "PBE0-D3(BJ)": 51.6, "r²SCAN-D4": 43.2, "LC-ωPBE-D3(BJ)": 67.1, "ωB97M-V in C-PCM": 36.3}, {"member": "HF₂⁻ with NH₄⁺", "ωB97M-V": 42.3, "PBE0-D3(BJ)": 45.5, "r²SCAN-D4": 40.1, "LC-ωPBE-D3(BJ)": 60.9, "ωB97M-V in C-PCM": 48.7}, {"member": "HF with HCl", "ωB97M-V": 69.7, "PBE0-D3(BJ)": 78.0, "r²SCAN-D4": 72.0, "LC-ωPBE-D3(BJ)": 97.1, "ωB97M-V in C-PCM": 85.7}, {"member": "HF with acetic acid", "ωB97M-V": 52.1, "PBE0-D3(BJ)": 54.9, "r²SCAN-D4": 48.2, "LC-ωPBE-D3(BJ)": 71.2, "ωB97M-V in C-PCM": 60.7}, {"member": "water, helped by HF", "ωB97M-V": 85.8, "PBE0-D3(BJ)": 81.5, "r²SCAN-D4": 73.0, "LC-ωPBE-D3(BJ)": 100.0, "ωB97M-V in C-PCM": 90.3}, {"member": "water, helped by F⁻", "ωB97M-V": 75.8, "PBE0-D3(BJ)": 78.4, "r²SCAN-D4": 68.5, "LC-ωPBE-D3(BJ)": 97.5, "ωB97M-V in C-PCM": 63.3}, {"member": "H₃PO₄", "ωB97M-V": 79.7, "PBE0-D3(BJ)": 74.7, "r²SCAN-D4": 71.7, "LC-ωPBE-D3(BJ)": 94.4, "ωB97M-V in C-PCM": 76.4}, {"member": "water, helped by H₃PO₄", "ωB97M-V": 86.0, "PBE0-D3(BJ)": 79.9, "r²SCAN-D4": 74.9, "LC-ωPBE-D3(BJ)": 97.6, "ωB97M-V in C-PCM": 81.9}, {"member": "HCl", "ωB97M-V": 94.9, "PBE0-D3(BJ)": 95.3, "r²SCAN-D4": 96.8, "LC-ωPBE-D3(BJ)": 110.2, "ωB97M-V in C-PCM": 103.2}, {"member": "NH₃", "ωB97M-V": 74.4, "PBE0-D3(BJ)": 71.2, "r²SCAN-D4": 68.3, "LC-ωPBE-D3(BJ)": 86.8, "ωB97M-V in C-PCM": 71.0}, {"member": "water, helped by NH₃", "ωB97M-V": 57.1, "PBE0-D3(BJ)": 57.2, "r²SCAN-D4": 51.7, "LC-ωPBE-D3(BJ)": 58.4, "ωB97M-V in C-PCM": 59.2}, {"member": "water, helped by ethylenediamine", "ωB97M-V": 39.6, "PBE0-D3(BJ)": 35.5, "r²SCAN-D4": 28.0, "LC-ωPBE-D3(BJ)": 42.4, "ωB97M-V in C-PCM": 32.4}, {"member": "OH⁻ with N(CH₃)₄⁺", "ωB97M-V": 29.2, "PBE0-D3(BJ)": 33.2, "r²SCAN-D4": 26.0, "LC-ωPBE-D3(BJ)": 37.4, "ωB97M-V in C-PCM": 16.8}, {"member": "NH₂O⁻", "ωB97M-V": 18.8, "PBE0-D3(BJ)": 21.1, "r²SCAN-D4": 15.2, "LC-ωPBE-D3(BJ)": 23.7, "ωB97M-V in C-PCM": 18.0}, {"member": "HO₂⁻, keeping its O–O bond", "ωB97M-V": 32.6, "PBE0-D3(BJ)": 36.8, "r²SCAN-D4": 26.6, "ωB97M-V in C-PCM": 22.1}, {"member": "H₂O₂, as an oxidant", "ωB97M-V": 99.2, "PBE0-D3(BJ)": 82.2, "r²SCAN-D4": 53.8, "LC-ωPBE-D3(BJ)": 121.7, "CCSD(T)": 97.4, "ωB97M-V in C-PCM": 99.9}, {"member": "HO₂⁻, as an oxidant", "ωB97M-V": 30.0, "PBE0-D3(BJ)": 34.7, "r²SCAN-D4": 26.5, "LC-ωPBE-D3(BJ)": 53.3, "CCSD(T)": 35.6, "ωB97M-V in C-PCM": 24.7}, {"member": "peracetic acid, as an oxidant", "ωB97M-V": 73.5, "PBE0-D3(BJ)": 67.8, "r²SCAN-D4": 55.9, "LC-ωPBE-D3(BJ)": 85.7, "ωB97M-V in C-PCM": 85.2}, {"member": "H₂O₂ with H₃O⁺, as an oxidant", "ωB97M-V": 86.8, "PBE0-D3(BJ)": 70.2, "r²SCAN-D4": 52.9, "LC-ωPBE-D3(BJ)": 103.1, "ωB97M-V in C-PCM": 77.3}, {"member": "H₂O₂ with HF, as an oxidant", "ωB97M-V": 92.1, "PBE0-D3(BJ)": 77.9, "r²SCAN-D4": 68.0, "LC-ωPBE-D3(BJ)": 111.0, "ωB97M-V in C-PCM": 85.7}, {"member": "H₂O₂ with F⁻, as an oxidant", "ωB97M-V": 66.1, "PBE0-D3(BJ)": 61.9, "r²SCAN-D4": 42.0, "LC-ωPBE-D3(BJ)": 110.8, "ωB97M-V in C-PCM": 52.5}, {"member": "H₂O₂ with NH₃, as an oxidant", "ωB97M-V": 42.7, "PBE0-D3(BJ)": 40.6, "r²SCAN-D4": 32.9, "LC-ωPBE-D3(BJ)": 62.5, "ωB97M-V in C-PCM": 42.8}, {"member": "H₂O₂ with HCl, as an oxidant", "ωB97M-V": 95.3, "PBE0-D3(BJ)": 78.8, "r²SCAN-D4": 50.8, "LC-ωPBE-D3(BJ)": 109.9, "ωB97M-V in C-PCM": 95.1}, {"member": "peracetic acid with HF, as an oxidant", "ωB97M-V": 81.5, "PBE0-D3(BJ)": 69.9, "r²SCAN-D4": 58.3, "LC-ωPBE-D3(BJ)": 97.2, "ωB97M-V in C-PCM": 83.4}, {"member": "H₂SO₅, as an oxidant", "ωB97M-V": 78.9, "PBE0-D3(BJ)": 68.2, "r²SCAN-D4": 54.1, "LC-ωPBE-D3(BJ)": 89.6, "ωB97M-V in C-PCM": 79.8}, {"member": "HOCl, as an oxidant", "ωB97M-V": 86.2, "PBE0-D3(BJ)": 72.9, "r²SCAN-D4": 53.6, "LC-ωPBE-D3(BJ)": 101.4, "ωB97M-V in C-PCM": 95.4}, {"member": "ClO⁻, as an oxidant", "ωB97M-V": 40.0, "PBE0-D3(BJ)": 45.0, "r²SCAN-D4": 37.3, "LC-ωPBE-D3(BJ)": 59.4, "ωB97M-V in C-PCM": 38.5}, {"member": "Cl₂, as an oxidant", "ωB97M-V": 78.0, "PBE0-D3(BJ)": 54.2, "r²SCAN-D4": 41.1, "LC-ωPBE-D3(BJ)": 90.6, "ωB97M-V in C-PCM": 85.6}]}, {"quantity": "the free energy of the whole reaction with the neutral reagent, between separate molecules with no explicit water at 25 °C, in kJ/mol", "methods_and_checks": ["Each cluster is a free molecule, whose name gives the bond that breaks after a dash, or as atoms 1 and 2 of its SMILES, and one step's rate isn't a film's etch rate. The functionals' values are def2-TZVPD single points by PySCF 2.15.1, in SMD water unless another continuum is named, on B3LYP-D4's structures, which a learned potential proposed, and with B3LYP-D4's vibrations. Any CCSD(T) is Psi4 1.11's DLPNO, with MP2's correction to the basis limit and ωB97M-V's solvation. The separate reactants are the cluster alone, and the etchant with its waters, each at 1 mol/L but for water, which is pure.", "Against eight measured equilibria, ωB97M-V's net reactions are 28 kJ/mol (109%) too favourable for the four in which HF replaces a borate's OH, and 6 (47%) off on average for the rest.", {"for": ["HF"], "about": "Against the NBS tables (Wagman et al., J. Phys. Chem. Ref. Data 11, Suppl. 2, 1982), ωB97M-V in SMD hydrates a lone HF 14 kJ/mol (43%) too weakly, and a water 4 kJ/mol (16%) too strongly, which by itself makes the side with HF too high."}], "members": [{"member": "water", "ωB97M-V": -110.1, "PBE0-D3(BJ)": -94.5, "r²SCAN-D4": -108.8, "LC-ωPBE-D3(BJ)": -100.9, "CCSD(T)": -106.2, "ωB97M-V in C-PCM": -114.1}, {"member": "HF", "ωB97M-V": -146.1, "PBE0-D3(BJ)": -128.3, "r²SCAN-D4": -145.7, "LC-ωPBE-D3(BJ)": -135.7, "CCSD(T)": -141.7, "ωB97M-V in C-PCM": -146.4}, {"member": "H₃PO₄", "ωB97M-V": -107.0, "PBE0-D3(BJ)": -91.0, "r²SCAN-D4": -101.9, "LC-ωPBE-D3(BJ)": -100.4, "CCSD(T)": -104.2, "ωB97M-V in C-PCM": -111.5}, {"member": "HCl", "ωB97M-V": -105.6, "PBE0-D3(BJ)": -94.7, "r²SCAN-D4": -102.8, "LC-ωPBE-D3(BJ)": -97.6, "CCSD(T)": -100.9, "ωB97M-V in C-PCM": -102.8}, {"member": "NH₃", "ωB97M-V": -64.0, "PBE0-D3(BJ)": -51.6, "r²SCAN-D4": -61.6, "LC-ωPBE-D3(BJ)": -57.8, "CCSD(T)": -60.5, "ωB97M-V in C-PCM": -62.5}, {"member": "H₂O₂, as an oxidant", "ωB97M-V": -470.1, "PBE0-D3(BJ)": -449.2, "r²SCAN-D4": -461.9, "LC-ωPBE-D3(BJ)": -463.4, "CCSD(T)": -476.9, "ωB97M-V in C-PCM": -467.3}, {"member": "peracetic acid, as an oxidant", "ωB97M-V": -473.5, "PBE0-D3(BJ)": -450.2, "r²SCAN-D4": -455.8, "LC-ωPBE-D3(BJ)": -467.8, "CCSD(T)": -477.5, "ωB97M-V in C-PCM": -468.7}, {"member": "H₂SO₅, as an oxidant", "ωB97M-V": -492.3, "PBE0-D3(BJ)": -471.3, "r²SCAN-D4": -476.5, "LC-ωPBE-D3(BJ)": -489.1, "CCSD(T)": -496.7, "ωB97M-V in C-PCM": -488.6}, {"member": "HOCl, as an oxidant", "ωB97M-V": -385.3, "PBE0-D3(BJ)": -365.8, "r²SCAN-D4": -380.2, "LC-ωPBE-D3(BJ)": -382.6, "CCSD(T)": -386.3, "ωB97M-V in C-PCM": -385.3}, {"member": "Cl₂, as an oxidant", "ωB97M-V": -364.3, "PBE0-D3(BJ)": -352.4, "r²SCAN-D4": -361.8, "LC-ωPBE-D3(BJ)": -362.2, "CCSD(T)": -359.1, "ωB97M-V in C-PCM": -356.4}], "agreement": {"margin": 4.0, "all methods": {"on_each_member's_sign": {"agree": 10, "disagree": 0}, "on_each_pair's_order": {"agree": 41, "disagree": 1, "too_close_to_tell": 3}}, "PBE0-D3(BJ) against ωB97M-V": {"on_each_member's_sign": {"agree": 10, "disagree": 0}, "on_each_pair's_order": {"agree": 41, "disagree": 0, "too_close_to_tell": 4}, "mean_difference": 16.9, "mean_absolute_difference_as_percent_of_the_mean_size": 6.2, "mean_absolute_difference_in_changes_between_members_as_percent_of_their_mean_size": 2.5}, "r²SCAN-D4 against ωB97M-V": {"on_each_member's_sign": {"agree": 10, "disagree": 0}, "on_each_pair's_order": {"agree": 42, "disagree": 0, "too_close_to_tell": 3}, "mean_difference": 6.13, "mean_absolute_difference_as_percent_of_the_mean_size": 2.3, "mean_absolute_difference_in_changes_between_members_as_percent_of_their_mean_size": 3.2}, "LC-ωPBE-D3(BJ) against ωB97M-V": {"on_each_member's_sign": {"agree": 10, "disagree": 0}, "on_each_pair's_order": {"agree": 41, "disagree": 0, "too_close_to_tell": 4}, "mean_difference": 6.08, "mean_absolute_difference_as_percent_of_the_mean_size": 2.2, "mean_absolute_difference_in_changes_between_members_as_percent_of_their_mean_size": 1.6}, "CCSD(T) against ωB97M-V": {"on_each_member's_sign": {"agree": 10, "disagree": 0}, "on_each_pair's_order": {"agree": 42, "disagree": 0, "too_close_to_tell": 3}, "mean_difference": 0.83, "mean_absolute_difference_as_percent_of_the_mean_size": 1.5, "mean_absolute_difference_in_changes_between_members_as_percent_of_their_mean_size": 2.5}, "ωB97M-V in C-PCM against ωB97M-V": {"on_each_member's_sign": {"agree": 10, "disagree": 0}, "on_each_pair's_order": {"agree": 42, "disagree": 0, "too_close_to_tell": 3}, "mean_difference": 1.47, "mean_absolute_difference_as_percent_of_the_mean_size": 1.2, "mean_absolute_difference_in_changes_between_members_as_percent_of_their_mean_size": 2.2}}}]}